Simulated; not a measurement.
{"formula": "RbCuBeSe2", "space_group": "Cmme", "property": "band gap", "method": {"name": "HSE06, without phonons or spin–orbit coupling, but for the values that name the coupling", "program": "dft", "known_error": "In our tests on 80 compounds of Cu or Ag, HSE06 missed the measured gap by 0.35 eV on average, and was usually too narrow."}, "notes": ["Coordinates of k are in the reciprocal axes of the conventional cell."], "values": {"band_gap_eV": 2.85, "gap_type": "indirect", "valence_top_at": "Γ", "conduction_bottom_at": "zone-boundary point k = (0, 1, 0)", "least_direct_gap_eV": 2.97, "least_direct_gap_at": "zone-boundary point k = (0, 1, 0)", "band_gap_with_spin_orbit_eV": 2.85}, "structure": {"cell": {"a": 5.67, "b": 13.519, "c": 6.225}, "sites": [["Rb", "4g", 0, 0.25, 0.2405], ["Cu", "4c", 0, 0, 0], ["Be", "4b", 0.25, 0, 0.5], ["Se", "8m", 0, 0.095, 0.6983]], "relaxed_in": "r²SCAN", "starting_structure": "a calculated one from the Alexandria database"}, "ground_state": {"method": "r²SCAN", "program": "dft", "energy_above_hull_meV_per_atom": 45, "band_gap_eV": 2.05, "magnetic_order": "none"}, "notes_on_the_results": {"notes": ["Spin–orbit coupling doesn't change the gap in r²SCAN on this structure, and so is taken not to change HSE06's."]}, "run_times": {"this_property": ["HSE06 single point with band energies (10 atoms, 48 k-points, bands at 1 k-point): 11 s on 16 vCPUs (Intel Xeon).", "r²SCAN+SOC single point with band energies (10 atoms, 48 k-points, with a search for the band edges over many further k-points): 10 s on 16 vCPUs (Intel Xeon).", "Together these used 5.6 vCPU-minutes.", "Of these, the runs added for a study of the band edges with spin–orbit coupling (methods run: r²SCAN+SOC) used 2.7 vCPU-minutes.", "A calculation may also rest on runs that weren't added for it."]}}